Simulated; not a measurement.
{"formula": "Gd3O4Cl", "space_group": "Cmcm", "property": "a calculation that gave no result", "of": {"calculation": "magnetocrystalline anisotropy", "settings": {"functional": "r2SCAN", "self-consistent": true}}, "method": {"name": "magnetocrystalline anisotropy, for the crystal as relaxed in r²SCAN", "program": "dft"}, "notes": ["The remaining notes are on the crystal's structure and ground state.", "The gap in r²SCAN is typically 20 to 30% too narrow, by our tests.", "r²SCAN can choose the wrong magnetic order, or give one to a crystal that really has none."], "structure": {"cell": {"a": 4.065, "b": 11.839, "c": 11.799}, "sites": [["Gd", "4c", 0, 0.3746, 0.25], ["Gd", "8f", 0, 0.3235, 0.6006], ["O", "4c", 0, 0.5591, 0.25], ["O", "4c", 0, 0.7977, 0.25], ["O", "8f", 0, 0.2658, 0.0889], ["Cl", "4a", 0, 0, 0]], "relaxed_in": "r²SCAN", "starting_structure": "a calculated one, made by putting other elements into a structure from the Materials Project or the Crystallography Open Database and relaxing it with the learned potential PET-OMat"}, "ground_state": {"method": "r²SCAN", "program": "dft", "energy_above_hull_meV_per_atom": 8, "magnetic_order": "antiferromagnetic"}, "notes_on_the_results": {"notes": ["The anisotropy is not settled, since the spins' response to spin–orbit coupling comes out unstable. An unstable response may be the method's fault, or the calculated collinear order may be no minimum."]}, "run_times": {"this_calculation": ["r²SCAN single point with force-theorem magnetic anisotropy, stopped by an error, 3 runs (16 atoms, 48 k-points, spin-polarised): 46 s to 3.0 min each on 16 vCPUs, summing to 5.4 min."]}}